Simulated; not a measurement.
{"formula": "LiAgCu2Br4", "space_group": "I-42m", "property": "band gap", "method": {"name": "HSE06, without phonons or spin–orbit coupling, but for the values that name the coupling", "program": "dft", "known_error": "In our tests on 80 compounds of Cu or Ag, HSE06 missed the measured gap by 0.35 eV on average, and was usually too narrow."}, "notes": ["The remaining notes are on the crystal's structure and ground state.", "r²SCAN binds monovalent Cu in halides too weakly against divalent Cu and the metal, by 0.3 to 0.5 eV for each Cu atom in our tests against measurement. So it makes the real CuCl, CuBr and CuI unstable, and halides with less Cu too stable."], "structure": {"cell": {"a": 5.769, "c": 11.7}, "sites": [["Li", "2a", 0, 0, 0], ["Ag", "2b", 0, 0, 0.5], ["Cu", "4d", 0, 0.5, 0.25], ["Br", "8i", 0.2359, 0.2359, 0.1353]], "relaxed_in": "r²SCAN+rVV10", "starting_structure": "a calculated one from the Alexandria database"}, "values": {"band_gap_eV": 2.73, "gap_type": "direct", "valence_top_at": "Γ", "conduction_bottom_at": "Γ", "least_direct_gap_eV": 2.73, "band_gap_with_spin_orbit_eV": 2.71}, "ground_state": {"method": "r²SCAN+rVV10", "program": "dft", "energy_above_hull_meV_per_atom": 57, "band_gap_eV": 1.39, "magnetic_order": "none"}, "notes_on_the_results": {"notes": ["The gap with spin–orbit coupling is HSE06's, less the 0.02 eV that the coupling takes from the gap in r²SCAN on this structure."]}, "run_times": {"this_property": ["HSE06 single point with band energies (8 atoms, 75 k-points, bands at 4 k-points): 14 s on 16 vCPUs (AMD EPYC).", "r²SCAN single point, 2 runs (8 atoms): 7 s (75 k-points) and 12 s (200 k-points) on 4 vCPUs (Intel Xeon).", "r²SCAN single point with band energies, 2 runs (8 atoms, 75 k-points): 12 s (bands at 3 k-points) and 19 s (bands at 49 k-points) on 4 vCPUs (Intel Xeon).", "r²SCAN+SOC single point with band energies (8 atoms, 75 k-points, with a search for the band edges over many further k-points): 19 s on 16 vCPUs (Intel Xeon).", "Together these used 12 vCPU-minutes.", "Of these, the runs added for a study of the band edges with spin–orbit coupling (methods run: r²SCAN, r²SCAN+SOC) used 8.4 vCPU-minutes.", "A calculation may also rest on runs that weren't added for it."]}}